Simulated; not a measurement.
{"material": "β-In₀.₂₅Ga₁.₇₅O₃/β-Ga₂O₃ on β-Ga₂O₃(010)", "family": "junctions of β-Ga₂O₃'s alloys", "design": {"substrate": "beta-Ga2O3", "face": "010", "first": "beta-In0.25Ga1.75O3", "second": "beta-Ga2O3"}, "junction": "β-In₀.₂₅Ga₁.₇₅O₃/β-Ga₂O₃ on β-Ga₂O₃(010)", "structure": "β-gallia", "substrate": "β-Ga₂O₃", "face": "(010)", "method": {"program": "dft", "version": "0.2.0 for most permittivities and relaxations of superlattices", "settings": "PAW at 520 eV. Each layer is relaxed in r²SCAN as a strained bulk crystal. Its band edges are those of a dielectric-dependent hybrid, which is PBE0 with its share of exact exchange set once to the inverse of the layer's electronic permittivity in r²SCAN. r²SCAN adds the shifts from a finer k-mesh and from spin–orbit coupling. The potentials at the atoms of an r²SCAN superlattice line up the two layers, whose middles are held while the interfaces relax, and the barriers are the mean of its two interfaces'."}, "check_against_measurements": {"summary": "The barrier for electrons was compared with 10 measured junctions of β-(Al,Ga)₂O₃ on β-Ga₂O₃ (Bhuiyan et al., 2020, 2021 and 2023; Wakabayashi et al., 2018), each a valence offset from photoemission plus measured gaps, with up to 52% Al, which was rounded to eighths. Its mean error was 0.07 eV in a value and 0.12 eV in a change between two junctions, but nine of the ten come from one laboratory and are uncertain by 0.15 to 0.2 eV, and four are on (100), which isn't offered here since its calculated value depends by up to 0.2 eV on where the alloy's cell is cut. The barrier for holes, on which the type of alignment rests, failed its check, and the face's effect, alloys with In or more Al, other substrates and the gaps are unchecked.", "properties": {"barrier for electrons": {"bar": "met", "least_change_taken_as_resolved": "0.2 eV"}}, "failed": {"barrier for holes": "an error in a change of 0.133 eV, against a bar of 0.06 and 0.125 for predicting no change"}}, "warnings": "An alloy is one small ordered cell, the interfaces are undoped, and the atoms don't vibrate. Whether a layer could be grown, or would relax its strain, separate or take another structure, is untested.", "definitions": "The barrier for electrons is the second layer's conduction edge less the first's, and that for holes is the first's valence edge less the second's. Of the four methods, the last is the result, and the only one that the check against measurements speaks of. The substrate only sets the lattice in the plane. Strain is positive under tension, against a lattice that in an alloy is interpolated linearly between calculated ones.", "barriers_from_the_first_layer_into_the_second_eV": {"r²SCAN": {"electrons": 0.216, "holes": -0.059}, "HSE06": {"electrons": 0.228, "holes": -0.056}, "dielectric-dependent hybrid": {"electrons": 0.237, "holes": -0.042}, "that hybrid with spin–orbit coupling": {"electrons": 0.237, "holes": -0.043}}, "calculated_alignment": "between straddling and staggered, as one barrier is under 0.1 eV", "layers": [{"material": "β-In₀.₂₅Ga₁.₇₅O₃", "is_an_ordered_model_of_an_alloy": true, "strains_along_the_cell_vectors_in_the_plane_percent": [-0.89, -1.46], "principal_strains_in_the_plane_percent": [-1.8, -0.75], "strain_along_the_growth_percent": 0.91, "mean_bonds_A": {"In–O": 2.131, "Ga–O": 2.003, "Ga–O in tetrahedra": 1.841}, "electronic_permittivity_r2scan": 3.8, "share_of_exact_exchange": 0.263, "orbitals_of_the_edges_r2scan": {"valence": {"O 2p": 0.984, "Ga 3d": 0.012}, "conduction": {"O 2s": 0.313, "O 2p": 0.016, "In 5s": 0.104, "Ga 4s": 0.558, "Ga 4p": 0.008}}, "gap_eV": {"r²SCAN": 2.866, "HSE06": 3.999, "dielectric-dependent hybrid": 4.845, "that hybrid with spin–orbit coupling": 4.846}, "structure_before_relaxing_A": {"symbols": ["O", "O", "O", "O", "O", "O", "O", "O", "O", "O", "O", "O", "In", "Ga", "Ga", "Ga", "Ga", "Ga", "Ga", "Ga"], "cell": [[5.809, 0.0, 0.0], [-2.925066, 11.899769, 0.0], [0.0, 0.0, 3.109887]], "positions": [[0.156354, 1.963462, 0.0], [2.764431, 2.05866, 0.0], [0.04208, 5.902285, 0.0], [2.841854, 5.997484, 0.0], [0.119503, 9.841109, 0.0], [2.72758, 9.936307, 0.0], [4.304387, 0.047599, 1.554943], [1.582036, 3.891225, 1.554943], [4.190113, 3.986423, 1.554943], [-1.306179, 7.913346, 1.554943], [1.301898, 8.008545, 1.554943], [-1.420453, 11.85217, 1.554943], [2.990452, 4.045922, 0.0], [-0.106518, 7.853848, 0.0], [1.356015, 1.903963, 1.554943], [1.527919, 9.995806, 1.554943], [4.354899, 1.070979, 0.0], [-1.470965, 10.82879, 0.0], [-0.008432, 4.878905, 1.554943], [2.892366, 7.020864, 1.554943]]}, "structure_after_relaxing_A": {"symbols": ["O", "O", "O", "O", "O", "O", "O", "O", "O", "O", "O", "O", "In", "Ga", "Ga", "Ga", "Ga", "Ga", "Ga", "Ga"], "cell": [[5.809, 0.0, 0.0], [-2.925066, 11.899769, 0.0], [0.0, 0.0, 3.114015]], "positions": [[0.124388, 1.845906, 0.0], [2.699925, 1.914198, 0.0], [0.081473, 5.960516, -0.0], [2.884806, 6.1848, -0.0], [0.124481, 9.860143, -0.0], [2.716073, 9.915965, 0.0], [4.298058, 0.012219, 1.557008], [1.491757, 3.828511, 1.557008], [4.354042, 3.953221, 1.557008], [-1.255547, 7.968567, 1.557008], [1.29488, 8.059449, 1.557008], [-1.4658, 11.780909, 1.557008], [2.986466, 4.070566, -0.0], [-0.081876, 7.893461, -0.0], [1.287049, 1.800405, 1.557008], [1.520232, 10.016515, 1.557008], [4.311477, 0.996902, 0.0], [-1.484358, 10.798468, 0.0], [0.034155, 4.96661, 1.557008], [2.917659, 7.170362, 1.557008]]}}, {"material": "β-Ga₂O₃", "is_an_ordered_model_of_an_alloy": false, "strains_along_the_cell_vectors_in_the_plane_percent": [0.0, 0.0], "principal_strains_in_the_plane_percent": [0.0, 0.0], "strain_along_the_growth_percent": -0.0, "mean_bonds_A": {"Ga–O": 1.998, "Ga–O in tetrahedra": 1.844}, "electronic_permittivity_r2scan": 3.77, "share_of_exact_exchange": 0.265, "orbitals_of_the_edges_r2scan": {"valence": {"O 2p": 0.986, "Ga 4p": 0.005, "Ga 3d": 0.007}, "conduction": {"O 2s": 0.318, "O 2p": 0.009, "Ga 4s": 0.66, "Ga 4p": 0.012}}, "gap_eV": {"r²SCAN": 3.023, "HSE06": 4.17, "dielectric-dependent hybrid": 5.04, "that hybrid with spin–orbit coupling": 5.041}, "structure_before_relaxing_A": {"symbols": ["O", "O", "O", "O", "O", "O", "O", "O", "O", "O", "O", "O", "Ga", "Ga", "Ga", "Ga", "Ga", "Ga", "Ga", "Ga"], "cell": [[5.809, 0.0, 0.0], [-2.925066, 11.899769, 0.0], [0.0, 0.0, 3.039]], "positions": [[0.156354, 1.963462, 0.0], [2.764431, 2.05866, 0.0], [0.04208, 5.902285, 0.0], [2.841854, 5.997484, 0.0], [0.119503, 9.841109, 0.0], [2.72758, 9.936307, 0.0], [4.304387, 0.047599, 1.5195], [1.582036, 3.891225, 1.5195], [4.190113, 3.986423, 1.5195], [-1.306179, 7.913346, 1.5195], [1.301898, 8.008545, 1.5195], [-1.420453, 11.85217, 1.5195], [2.990452, 4.045922, 0.0], [-0.106518, 7.853848, 0.0], [1.356015, 1.903963, 1.5195], [1.527919, 9.995806, 1.5195], [4.354899, 1.070979, 0.0], [-1.470965, 10.82879, 0.0], [-0.008432, 4.878905, 1.5195], [2.892366, 7.020864, 1.5195]]}, "structure_after_relaxing_A": {"symbols": ["O", "O", "O", "O", "O", "O", "O", "O", "O", "O", "O", "O", "Ga", "Ga", "Ga", "Ga", "Ga", "Ga", "Ga", "Ga"], "cell": [[5.809, 0.0, 0.0], [-2.925066, 11.899769, 0.0], [0.0, 0.0, 3.038931]], "positions": [[0.15384, 1.95406, 0.0], [2.766487, 2.062662, 0.0], [0.036774, 5.905395, 0.0], [2.84716, 5.994374, 0.0], [0.117447, 9.837107, 0.0], [2.730094, 9.945709, 0.0], [4.309693, 0.04449, 1.519465], [1.57998, 3.887223, 1.519465], [4.192627, 3.995825, 1.519465], [-1.308693, 7.903944, 1.519465], [1.303954, 8.012546, 1.519465], [-1.425759, 11.855279, 1.519465], [2.983887, 4.061075, 0.0], [-0.099953, 7.838694, 0.0], [1.36258, 1.88881, 1.519465], [1.521354, 10.01096, 1.519465], [4.352297, 1.077577, 0.0], [-1.468363, 10.822192, 0.0], [-0.00583, 4.872308, 1.519465], [2.889764, 7.027461, 1.519465]]}}], "superlattice": {"thicknesses_A": {"β-Ga₂O₃": 10.6, "β-In₀.₂₅Ga₁.₇₅O₃": 10.9}, "atoms_held": [2, 5, 9, 12, 16, 19, 22, 25, 29, 32, 36, 39, 44, 47, 50, 53, 58, 61, 64, 67, 71, 74, 78, 81, 85, 88, 93, 96, 100, 103, 107, 110, 113, 116, 121, 124, 127, 130, 135, 138], "structure_before_relaxing_A": {"symbols": ["O", "O", "O", "O", "O", "O", "O", "O", "O", "O", "O", "O", "O", "O", "O", "O", "O", "O", "O", "O", "O", "O", "O", "O", "O", "O", "O", "O", "O", "O", "O", "O", "O", "O", "O", "O", "O", "O", "O", "O", "O", "O", "Ga", "Ga", "Ga", "Ga", "Ga", "Ga", "Ga", "Ga", "Ga", "Ga", "Ga", "Ga", "Ga", "Ga", "Ga", "Ga", "Ga", "Ga", "Ga", "Ga", "Ga", "Ga", "Ga", "Ga", "Ga", "Ga", "Ga", "Ga", "O", "O", "O", "O", "O", "O", "O", "O", "O", "O", "O", "O", "O", "O", "O", "O", "O", "O", "O", "O", "O", "O", "O", "O", "O", "O", "O", "O", "O", "O", "O", "O", "O", "O", "O", "O", "O", "O", "O", "O", "O", "O", "In", "In", "In", "Ga", "Ga", "Ga", "Ga", "Ga", "Ga", "Ga", "Ga", "Ga", "Ga", "Ga", "Ga", "Ga", "Ga", "Ga", "Ga", "Ga", "Ga", "Ga", "Ga", "Ga", "Ga", "Ga", "Ga", "Ga"], "cell": [[5.809, 0.0, 0.0], [-2.925066, 11.899769, 0.0], [0.0, 0.0, 21.535311]], "positions": [[0.15384, 1.95406, 0.0], [0.15384, 1.95406, 3.038931], [0.15384, 1.95406, 6.077862], [0.15384, 1.95406, 9.116793], [2.766487, 2.062662, 3.038931], [2.766487, 2.062662, 6.077862], [2.766487, 2.062662, 9.116793], [0.036774, 5.905395, 0.0], [0.036774, 5.905395, 3.038931], [0.036774, 5.905395, 6.077862], [0.036774, 5.905395, 9.116793], [2.84716, 5.994374, 3.038931], [2.84716, 5.994374, 6.077862], [2.84716, 5.994374, 9.116793], [0.117447, 9.837107, 0.0], [0.117447, 9.837107, 3.038931], [0.117447, 9.837107, 6.077862], [0.117447, 9.837107, 9.116793], [2.730094, 9.945709, 3.038931], [2.730094, 9.945709, 6.077862], [2.730094, 9.945709, 9.116793], [4.309693, 0.04449, 1.519465], [4.309693, 0.04449, 4.558396], [4.309693, 0.04449, 7.597327], [1.57998, 3.887223, 1.519465], [1.57998, 3.887223, 4.558396], [1.57998, 3.887223, 7.597327], [1.57998, 3.887223, 10.636258], [4.192627, 3.995825, 1.519465], [4.192627, 3.995825, 4.558396], [4.192627, 3.995825, 7.597327], [-1.308693, 7.903944, 1.519465], [-1.308693, 7.903944, 4.558396], [-1.308693, 7.903944, 7.597327], [-1.308693, 7.903944, 10.636258], [1.303954, 8.012546, 1.519465], [1.303954, 8.012546, 4.558396], [1.303954, 8.012546, 7.597327], [-1.425759, 11.855279, 1.519465], [-1.425759, 11.855279, 4.558396], [-1.425759, 11.855279, 7.597327], [-1.425759, 11.855279, 10.636258], [2.983887, 4.061075, 0.0], [2.983887, 4.061075, 3.038931], [2.983887, 4.061075, 6.077862], [2.983887, 4.061075, 9.116793], [-0.099953, 7.838694, 3.038931], [-0.099953, 7.838694, 6.077862], [-0.099953, 7.838694, 9.116793], [1.36258, 1.88881, 1.519465], [1.36258, 1.88881, 4.558396], [1.36258, 1.88881, 7.597327], [1.521354, 10.01096, 1.519465], [1.521354, 10.01096, 4.558396], [1.521354, 10.01096, 7.597327], [1.521354, 10.01096, 10.636258], [4.352297, 1.077577, 0.0], [4.352297, 1.077577, 3.038931], [4.352297, 1.077577, 6.077862], [4.352297, 1.077577, 9.116793], [-1.468363, 10.822192, 3.038931], [-1.468363, 10.822192, 6.077862], [-1.468363, 10.822192, 9.116793], [-0.00583, 4.872308, 1.519465], [-0.00583, 4.872308, 4.558396], [-0.00583, 4.872308, 7.597327], [2.889764, 7.027461, 1.519465], [2.889764, 7.027461, 4.558396], [2.889764, 7.027461, 7.597327], [2.889764, 7.027461, 10.636258], [0.124388, 1.845906, 12.193266], [0.124388, 1.845906, 15.307281], [0.124388, 1.845906, 18.421296], [2.699925, 1.914198, 12.193266], [2.699925, 1.914198, 15.307281], [2.699925, 1.914198, 18.421296], [2.699925, 1.914198, -0.0], [0.081473, 5.960516, 12.193266], [0.081473, 5.960516, 15.307281], [0.081473, 5.960516, 18.421296], [2.884806, 6.1848, 12.193266], [2.884806, 6.1848, 15.307281], [2.884806, 6.1848, 18.421296], [2.884806, 6.1848, -0.0], [0.124481, 9.860143, 12.193266], [0.124481, 9.860143, 15.307281], [0.124481, 9.860143, 18.421296], [2.716073, 9.915965, 12.193266], [2.716073, 9.915965, 15.307281], [2.716073, 9.915965, 18.421296], [2.716073, 9.915965, -0.0], [4.298058, 0.012219, 10.636259], [4.298058, 0.012219, 13.750274], [4.298058, 0.012219, 16.864289], [4.298058, 0.012219, 19.978304], [1.491757, 3.828511, 13.750274], [1.491757, 3.828511, 16.864289], [1.491757, 3.828511, 19.978304], [4.354042, 3.953221, 10.636259], [4.354042, 3.953221, 13.750274], [4.354042, 3.953221, 16.864289], [4.354042, 3.953221, 19.978304], [-1.255547, 7.968567, 13.750274], [-1.255547, 7.968567, 16.864289], [-1.255547, 7.968567, 19.978304], [1.29488, 8.059449, 10.636259], [1.29488, 8.059449, 13.750274], [1.29488, 8.059449, 16.864289], [1.29488, 8.059449, 19.978304], [-1.4658, 11.780909, 13.750274], [-1.4658, 11.780909, 16.864289], [-1.4658, 11.780909, 19.978304], [2.986466, 4.070566, 12.193266], [2.986466, 4.070566, 15.307281], [2.986466, 4.070566, 18.421296], [-0.081876, 7.893461, 12.193266], [-0.081876, 7.893461, 15.307281], [-0.081876, 7.893461, 18.421296], [-0.081876, 7.893461, -0.0], [1.287049, 1.800405, 10.636259], [1.287049, 1.800405, 13.750274], [1.287049, 1.800405, 16.864289], [1.287049, 1.800405, 19.978304], [1.520232, 10.016515, 13.750274], [1.520232, 10.016515, 16.864289], [1.520232, 10.016515, 19.978304], [4.311477, 0.996902, 12.193266], [4.311477, 0.996902, 15.307281], [4.311477, 0.996902, 18.421296], [-1.484358, 10.798468, 12.193266], [-1.484358, 10.798468, 15.307281], [-1.484358, 10.798468, 18.421296], [-1.484358, 10.798468, -0.0], [0.034155, 4.96661, 10.636259], [0.034155, 4.96661, 13.750274], [0.034155, 4.96661, 16.864289], [0.034155, 4.96661, 19.978304], [2.917659, 7.170362, 13.750274], [2.917659, 7.170362, 16.864289], [2.917659, 7.170362, 19.978304]]}, "structure_after_relaxing_A": {"symbols": ["O", "O", "O", "O", "O", "O", "O", "O", "O", "O", "O", "O", "O", "O", "O", "O", "O", "O", "O", "O", "O", "O", "O", "O", "O", "O", "O", "O", "O", "O", "O", "O", "O", "O", "O", "O", "O", "O", "O", "O", "O", "O", "Ga", "Ga", "Ga", "Ga", "Ga", "Ga", "Ga", "Ga", "Ga", "Ga", "Ga", "Ga", "Ga", "Ga", "Ga", "Ga", "Ga", "Ga", "Ga", "Ga", "Ga", "Ga", "Ga", "Ga", "Ga", "Ga", "Ga", "Ga", "O", "O", "O", "O", "O", "O", "O", "O", "O", "O", "O", "O", "O", "O", "O", "O", "O", "O", "O", "O", "O", "O", "O", "O", "O", "O", "O", "O", "O", "O", "O", "O", "O", "O", "O", "O", "O", "O", "O", "O", "O", "O", "In", "In", "In", "Ga", "Ga", "Ga", "Ga", "Ga", "Ga", "Ga", "Ga", "Ga", "Ga", "Ga", "Ga", "Ga", "Ga", "Ga", "Ga", "Ga", "Ga", "Ga", "Ga", "Ga", "Ga", "Ga", "Ga", "Ga"], "cell": [[5.809, 0.0, 0.0], [-2.925066, 11.899769, 0.0], [0.0, 0.0, 21.535311]], "positions": [[0.154884, 1.898421, -0.022162], [0.157826, 1.943695, 3.028343], [0.15384, 1.95406, 6.077862], [0.154166, 1.902647, 9.120529], [2.767301, 2.061652, 3.029276], [2.766487, 2.062662, 6.077862], [2.758198, 2.045687, 9.119512], [0.057639, 5.941065, -0.003175], [0.038082, 5.907972, 3.03711], [0.036774, 5.905395, 6.077862], [0.059078, 5.943514, 9.102932], [2.844173, 5.999094, 3.028792], [2.84716, 5.994374, 6.077862], [2.856422, 6.012708, 9.14683], [0.116804, 9.84238, -0.017789], [0.116192, 9.835386, 3.034793], [0.117447, 9.837107, 6.077862], [0.118371, 9.844645, 9.116065], [2.726911, 9.951268, 3.032158], [2.730094, 9.945709, 6.077862], [2.724375, 9.932974, 9.130414], [4.305042, 0.039361, 1.504443], [4.309693, 0.04449, 4.558396], [4.30761, 0.041226, 7.597142], [1.573949, 3.886318, 1.509209], [1.57998, 3.887223, 4.558396], [1.57681, 3.886534, 7.595311], [1.539062, 3.857458, 10.55981], [4.190917, 4.01134, 1.529935], [4.192627, 3.995825, 4.558396], [4.195622, 4.003735, 7.578197], [-1.310765, 7.905817, 1.506691], [-1.308693, 7.903944, 4.558396], [-1.311822, 7.908946, 7.59744], [-1.284558, 7.935596, 10.652843], [1.306276, 8.018817, 1.508104], [1.303954, 8.012546, 4.558396], [1.306477, 8.017165, 7.595529], [-1.426279, 11.840511, 1.501732], [-1.425759, 11.855279, 4.558396], [-1.427386, 11.842905, 7.603386], [-1.445602, 11.816111, 10.66401], [2.978179, 4.056848, 0.023546], [2.982629, 4.061684, 3.043614], [2.983887, 4.061075, 6.077862], [2.97748, 4.056177, 9.076654], [-0.102383, 7.842466, 3.032745], [-0.099953, 7.838694, 6.077862], [-0.097038, 7.864724, 9.115498], [1.359895, 1.873696, 1.500097], [1.36258, 1.88881, 4.558396], [1.359407, 1.872821, 7.604285], [1.524414, 10.010784, 1.504014], [1.521354, 10.01096, 4.558396], [1.522917, 10.012633, 7.599606], [1.519672, 10.0126, 10.662368], [4.337403, 1.058497, -0.029834], [4.352358, 1.069889, 3.028863], [4.352297, 1.077577, 6.077862], [4.338119, 1.061441, 9.128388], [-1.468275, 10.823113, 3.032801], [-1.468363, 10.822192, 6.077862], [-1.47621, 10.812064, 9.127308], [-0.00686, 4.887695, 1.508192], [-0.00583, 4.872308, 4.558396], [-0.005354, 4.882927, 7.600737], [2.888169, 7.024086, 1.49786], [2.889764, 7.027461, 4.558396], [2.888956, 7.026119, 7.605232], [2.901119, 7.096918, 10.645818], [0.127042, 1.89185, 12.196318], [0.124388, 1.845906, 15.307281], [0.125087, 1.883192, 18.427332], [2.711003, 1.927027, 12.200671], [2.699925, 1.914198, 15.307281], [2.709341, 1.924056, 18.418081], [2.758926, 2.047344, -0.021373], [0.052044, 5.919752, 12.178701], [0.081473, 5.960516, 15.307281], [0.051671, 5.921904, 18.445897], [2.866276, 6.166836, 12.225147], [2.884806, 6.1848, 15.307281], [2.866748, 6.164378, 18.398342], [2.853543, 6.013476, -0.047629], [0.121505, 9.849935, 12.191664], [0.124481, 9.860143, 15.307281], [0.120388, 9.848202, 18.433402], [2.719121, 9.927866, 12.206705], [2.716073, 9.915965, 15.307281], [2.715197, 9.931557, 18.418399], [2.723223, 9.936248, -0.031624], [4.303622, 0.026572, 10.652308], [4.300487, 0.013125, 13.751418], [4.298058, 0.012219, 16.864289], [4.300326, 0.025684, 19.977357], [1.502272, 3.83064, 13.740112], [1.491757, 3.828511, 16.864289], [1.537745, 3.855965, 20.062304], [4.271534, 3.973236, 10.498621], [4.349481, 3.945407, 13.736393], [4.354042, 3.953221, 16.864289], [4.264721, 3.98052, 20.124417], [-1.254332, 7.964551, 13.750375], [-1.255547, 7.968567, 16.864289], [-1.284516, 7.930831, 19.975474], [1.297474, 8.035885, 10.652019], [1.290549, 8.055811, 13.749011], [1.29488, 8.059449, 16.864289], [1.298204, 8.034696, 19.976249], [-1.463759, 11.791846, 13.755901], [-1.4658, 11.780909, 16.864289], [-1.445757, 11.815502, 19.96601], [3.001357, 4.072635, 12.155325], [2.986466, 4.070566, 15.307281], [3.000916, 4.067269, 18.456827], [-0.088633, 7.867031, 12.191522], [-0.081876, 7.893461, 15.307281], [-0.09038, 7.869374, 18.431722], [-0.098958, 7.863374, -0.016397], [1.326018, 1.841962, 10.657524], [1.293778, 1.815467, 13.756685], [1.287049, 1.800405, 16.864289], [1.323117, 1.8431, 19.971935], [1.517997, 10.013595, 13.752082], [1.520232, 10.016515, 16.864289], [1.519972, 10.010314, 19.968199], [4.32771, 1.009187, 12.204974], [4.311477, 0.996902, 15.307281], [4.324592, 1.000807, 18.41882], [-1.478249, 10.805479, 12.204283], [-1.484358, 10.798468, 15.307281], [-1.479433, 10.803616, 18.424097], [-1.475985, 10.814894, -0.027152], [0.014574, 4.91626, 10.619278], [0.035486, 4.954298, 13.75316], [0.034155, 4.96661, 16.864289], [0.01316, 4.917807, 20.010181], [2.91629, 7.171859, 13.759532], [2.917659, 7.170362, 16.864289], [2.900571, 7.090961, 19.982975]]}}, "run_times": ["r²SCAN relaxation of a strained layer in the DFT code, 2 runs (20 atoms): 43 to 55 s each on 16 vCPUs (AMD EPYC, Intel Xeon).", "r²SCAN bands and permittivity of a strained layer in the DFT code, 2 runs (20 atoms): 321 to 545 s each on 16 vCPUs (AMD EPYC, Intel Xeon).", "r²SCAN, HSE06, dielectric-dependent hybrid and spin–orbit levels of a strained layer in the DFT code, 2 runs (20 atoms): 74 to 89 s each on 16 vCPUs (AMD EPYC).", "r²SCAN relaxation of the superlattice (140 atoms): 473 s on 16 vCPUs (AMD EPYC)."]}